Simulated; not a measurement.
{"formula": "AgInSbSe4", "space_group": "Imma", "property": "lattice thermal conductivity", "of": {"temperature_K": 300}, "method": {"name": "the phonons' Boltzmann equation with three-phonon, four-phonon and isotope scattering but none by electrons, and wave-like tunnelling between branches, on forces from r²SCAN+rVV10", "program": "The DFT code, phono3py 4.13 and FourPhonon 1.3, with our own scripts for the force constants", "known_error": "In our test on six metals, against the lattice's part in published calculations that have the electrons' scattering, three came within 15% and three were about 2 to 4 times too high, and four carbides and nitrides that we checked for their high values were 4 to 9 times too high."}, "notes": ["The crystal is taken as perfectly ordered, and any mixing of its elements on one kind of site, as in a solid solution, would usually lower the conductivity, and greatly if their masses differ widely.", "The conductivity is a mean over directions, for the perfect lattice as it is at 0 K, whether or not that survives to this temperature.", "The force constants were fitted to the forces in 100 randomly displaced supercells, without the long-range forces of Born charges, which need a gap.", "The strongest bonds set the cubic forces' share, which says little of a loosely held atom.", "The carriers' medians are weighted by the heat that each mode carries, and that of the free path needn't be the product of the other two. These medians follow whichever modes still carry the heat, so more scattering can raise them.", "Branches are counted from the lowest at each wavevector.", "The phonons' mesh has 490 wavevectors, and a listed mode's share of the heat is that of all its equivalent wavevectors together. The modes nearest Γ also stand for the longer waves that the mesh misses, so their shares, and those of the lowest frequencies, depend on the mesh.", "Tunnelling between branches is in the conductivity, and is left out of the shares of the heat and of the medians.", "An element's sites are numbered in the order in which the structure lists them.", "The heat capacity and the diffusivity too are the vibrations' alone.", "The supercells' electrons are smeared by 0.2 eV, which weakens any anomaly that comes from the Fermi surface.", "Wavevectors q are in the reciprocal axes of the conventional cell.", "The values leave out spin–orbit coupling."], "caution": "Some of these results are doubtful; see the notes after them.", "structure": {"cell": {"a": 7.919, "b": 7.985, "c": 11.614}, "sites": [["Ag", "4e", 0, 0.25, 0.6177], ["In", "4a", 0, 0, 0], ["Sb", "4c", 0.25, 0.25, 0.25], ["Se", "8h", 0, 0.0028, 0.2409], ["Se", "8i", 0.235, 0.25, 0.0111]], "relaxed_in": "r²SCAN+rVV10", "starting_structure": "a calculated one from the Alexandria database"}, "values": {"conductivity_W_per_m_K": 0.94, "conductivity_by_axis_W_per_m_K": {"a": 0.87, "b": 1.0, "c": 0.94}, "isotopically_pure_conductivity_W_per_m_K": 0.94, "conductivity_in_100_nm_grains_W_per_m_K": 0.73, "conductivity_by_axis_within_one_100_nm_grain_W_per_m_K": {"a": 0.69, "b": 0.8, "c": 0.71}, "frequency_below_which_heat_is_carried_in_100_nm_grains_cm-1": {"50%": 28, "90%": 110}, "percent_of_heat_by_the_lowest_three_branches_in_100_nm_grains": 60, "lattice_thermal_diffusivity_mm2_per_s": 0.62, "isochoric_heat_capacity_MJ_per_m3_K": 1.53, "heat_carriers": {"median_free_path_nm": 23, "median_speed_km_per_s": 1.6, "median_lifetime_ps": 12, "percent_of_heat_capacity_that_carries_half_the_heat": 0.41}, "frequency_below_which_heat_is_carried_cm-1": {"50%": 23, "90%": 90}, "percent_of_heat_by_frequency_cm-1": {"0 to 20": 35, "20 to 40": 38, "40 to 60": 10, "60 to 80": 6, "80 to 100": 4, "100 to 120": 3, "120 to 140": 2, "over 140": 4}, "percent_of_heat_by_branch": {"1": 22, "2": 27, "3": 22, "4": 1, "5": 4, "6": 4, "7 to 42": 20}, "modes_that_carry_the_most_heat": [{"branch": 3, "at": "q = (0, 1/7, 0)", "equivalent_wavevectors": 2, "frequency_cm-1": 22, "speed_km_per_s": 3.6, "lifetime_ps": 33, "percent_of_heat": 4.9}, {"branch": 3, "at": "q = (0, 0, 1/5)", "equivalent_wavevectors": 2, "frequency_cm-1": 20, "speed_km_per_s": 3.5, "lifetime_ps": 29, "percent_of_heat": 3.9}, {"branch": 3, "at": "q = (1/7, 0, 1/5)", "equivalent_wavevectors": 4, "frequency_cm-1": 31, "speed_km_per_s": 3.5, "lifetime_ps": 16, "percent_of_heat": 3.8}, {"branch": 2, "at": "q = (0, 1/7, 0)", "equivalent_wavevectors": 2, "frequency_cm-1": 12, "speed_km_per_s": 1.9, "lifetime_ps": 81, "percent_of_heat": 3.4}, {"branch": 2, "at": "q = (1/7, 0, 0)", "equivalent_wavevectors": 2, "frequency_cm-1": 11, "speed_km_per_s": 1.8, "lifetime_ps": 87, "percent_of_heat": 3.4}, {"branch": 3, "at": "q = (1/7, 1/7, 0)", "equivalent_wavevectors": 4, "frequency_cm-1": 27, "speed_km_per_s": 3.1, "lifetime_ps": 16, "percent_of_heat": 3.0}, {"branch": 3, "at": "q = (1/7, 0, 0)", "equivalent_wavevectors": 2, "frequency_cm-1": 22, "speed_km_per_s": 3.5, "lifetime_ps": 21, "percent_of_heat": 3.0}, {"branch": 1, "at": "q = (0, 0, 1/5)", "equivalent_wavevectors": 2, "frequency_cm-1": 10, "speed_km_per_s": 1.7, "lifetime_ps": 86, "percent_of_heat": 2.7}], "heat_capacity_weighted_anharmonic_linewidth_percent_of_frequency": 5.6, "cubic_forces_at_classical_thermal_displacements_percent_of_harmonic": 22, "four_phonon_percent_of_heat_carrying_phonons_scattering": 13, "tunnelling_percent_of_conductivity": 21}, "ground_state": {"method": "r²SCAN+rVV10", "program": "dft", "energy_above_hull_meV_per_atom": 38, "magnetic_order": "none"}, "notes_on_the_results": {"notes": ["In r²SCAN+rVV10 the crystal has no gap, or one of under 0.1 eV. Heat that electrons carry, which is most of a good metal's, is left out, and so is their scattering of phonons. In our test, InAs, InSb and black phosphorus, whose calculated gaps are under 0.1 eV, came within 13% of their measured conductivities. Cu, TiC and θ-TaN came within 15% of the lattice's part in published calculations that have that scattering, but W was 4 times as high. Al was about 2 to 3.5 times as high as published even without it. TiN, HfN, TaC and NbC, which were checked for their high values, were 4 to 9 times as high as published lattice parts.", "The conductivity would be 12% higher without four-phonon scattering, and unchanged in the relaxation-time approximation.", "Our own correction for the longest sound waves, which phono3py's mesh samples poorly, gives 14% of the conductivity.", "The grains' walls are taken to scatter every phonon. The conductivity in grains includes 0.20 W/(m K) of tunnelling, which was calculated again with the walls' scattering added to the modes' widths. The values by axis within one grain include tunnelling.", "Tunnelling isn't calculated again for the mean values without four-phonon scattering and with one isotope of each element, but is held at 0.20 W/(m K).", "By the fitted force constants, the lowest optical mode at Γ is 35 cm⁻¹, with 49% of its kinetic energy on In, 32% on Se (30% on Se1) and 12% on Sb; and the lowest mode of the waves that double the cell, at q = (0, 1/2, 1/2), is 20 cm⁻¹, moving the atoms mostly along a, with 42% of its kinetic energy on Se (22% on Se1 and 20% on Se2), 24% on Sb, 18% on Ag and 16% on In. Under 40 cm⁻¹ the fit can be off by tens of cm⁻¹, and can hide a weak instability. A mode can be low because its atoms are heavy, so these shares needn't show which atom is held most loosely.", "At 300 K its phonons are strongly damped. Heat then also shifts their frequencies, which is left out, and can change the value by a third or more.", "A separate calculation of its harmonic spectrum, by frozen waves, found no imaginary mode at its own wavevectors."]}, "run_times": {"this_property": ["Drawing of randomly displaced supercells: 2 s on 4 vCPUs (AMD EPYC).", "r²SCAN+rVV10 single point, 104 runs: from 26 s (42 atoms, 18 k-points) to 4.2 min (70 atoms, 30 k-points) on 16 vCPUs (Intel Xeon), summing to 2.2 h.", "phono3py and FourPhonon, phonon Boltzmann transport with three-phonon scattering and randomly sampled four-phonon processes, after a fit of force constants to given forces (14 atoms, 490 three-phonon q-points): 3.3 min on 16 vCPUs (AMD EPYC).", "Together these used 36 vCPU-hours."]}}